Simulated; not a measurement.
{"formula": "Ti2VIn", "space_group": "P4/mmm", "property": "surface energy and work function", "of": {"face": "(1 0 0)", "terminations": ["VIn, with 2 Ti at 1.65 Å beneath it as cut", "2 Ti, with VIn at 1.65 Å beneath it as cut"]}, "method": {"name": "r²SCAN on a slab", "program": "our DFT code", "known_error": "In our r²SCAN tests on four faces of Fe and Ni, work functions were 0.25 to 1.0 eV too low, and Fe's mean surface energy matched measurement; other magnets' are untested."}, "notes": ["The slab was started in the crystal's magnetic order, and no other was tried at the face.", "The surface stress is rough: in our test on one face of a metal, it went from 0.8 to 1.9 N/m with the mesh and the thickness.", "The moments are sizes, for each element's outermost atoms, however deep those lie. Each is within a sphere whose radius is about 0.4 of its atom's shortest bond, so a change in that bond at the face changes the value by that alone.", "The slab's two sides differ, so its energy and stress are their means, and any pair of numbers is in the order of the terminations.", "The slab is bare and stoichiometric. A learned potential (PET-OMat) chose its cut and starting positions, from which r²SCAN relaxed it, with its middle held. A reconstruction may have been missed, and no other thickness was tried.", "The remaining notes are on the crystal's structure and ground state.", "r²SCAN can give a metal moments that are too large, or that the real one lacks, and can choose the wrong order."], "structure": {"cell": {"a": 3.295, "c": 6.407}, "sites": [["Ti", "2g", 0, 0, 0.2175], ["V", "1c", 0.5, 0.5, 0], ["In", "1d", 0.5, 0.5, 0.5]], "relaxed_in": "r²SCAN", "starting_structure": "a calculated one from the Open Quantum Materials Database", "slab": {"atoms": 32, "thickness_A": 13.2, "surface_cell": {"a": 3.29, "b": 12.81, "gamma": 90.0}}}, "values": {"mean_surface_energy_J_per_m2": 1.82, "work_function_eV": [3.45, 3.59], "mean_tensile_surface_stress_averaged_over_directions_N_per_m": 1.4, "outer_atoms_move_out_from_slab_middle_A": [{"V": -0.05, "In": -0.02}, {"Ti": -0.09}], "moment_within_spheres_of_topmost_atoms_μB": [{"V": 2.28, "Ti": 0.28}, {"V": 1.22, "Ti": 1.09}], "their_moment_within_spheres_in_the_crystal_μB": [{"V": 1.53, "Ti": 0.34}, {"V": 1.53, "Ti": 0.34}]}, "ground_state": {"method": "r²SCAN", "program": "our DFT code", "energy_above_hull_meV_per_atom": 0, "magnetic_order": "antiferromagnetic"}, "repeats": [{"of": "a slab", "report": ["VASP repeated this slab, with its atoms where our DFT code left them. Its figures, with our DFT code's in brackets, are: surface energy 1.82 J/m² (1.82 J/m²); surface stress 1.4 N/m (1.4 N/m); work function 3.45 and 3.60 eV (3.45 and 3.59 eV).", "Its runs were for 2 slabs together."]}], "notes_on_the_results": {"notes": ["The cut breaks 18.9 Ti–In (2.95 Å), 18.9 Ti–V (2.71 Å), 9.5 Ti–Ti (3.29 Å), 4.7 In–In (3.29 Å) and 4.7 V–V (3.29 Å) bonds per nm², for the two new faces together.", "Another cut of this face gives 1.87 J/m²."]}, "run_times": {"this_property": ["The learned potential PET-OMat, first guess at the structure, which DFT may not use (8 atoms): 11 s on 4 vCPUs (Intel Xeon).", "The learned potential PET-OMat, screening and relaxations of candidate slabs, 3 runs (at most 96 atoms): from 36 s (1 face) to 2.4 min (14 faces) on 16 vCPUs, summing to 3.6 min.", "Our DFT code, r²SCAN relaxation in a fixed cell, 5 runs (spin-polarised, cell with vacuum): from 15 s (8 atoms, 121 k-points, 4 steps) to 7.6 min (32 atoms, 33 k-points, 7 steps) on 16 vCPUs (AMD EPYC), summing to 12 min.", "Our DFT code, r²SCAN single point (8 atoms, 289 k-points, spin-polarised, cell with vacuum): 53 s on 4 vCPUs (AMD EPYC).", "Our DFT code, r²SCAN single point, 7 runs (spin-polarised): from 15 s (8 atoms, 1,734 k-points) to 3.2 min (32 atoms, 85 k-points, cell with vacuum) on 16 vCPUs (AMD EPYC), summing to 11 min.", "Together these used 7.4 vCPU-hours.", "These runs were for 5 cuts of its faces together."]}}